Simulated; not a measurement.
{"formula": "Sc6Rh7Ga16", "space_group": "Fm-3m", "property": "plasma frequency and Fermi velocity", "method": {"name": "r²SCAN", "program": "The DFT code and BoltzTraP2 26.3.1", "known_error": "In our tests on 28 metals, its plasma frequencies missed the measured ones by 13% in the median and were mostly too high, most of all in the magnets Fe and FeSn, at 1.7 and 2.6 times the measured."}, "notes": ["BoltzTraP2 interpolated the bands from 286 irreducible k-points. The sums over the Fermi surface are at 300 K, without spin–orbit coupling. The plasma frequency is Drude's, unscreened. All electrons are taken to have one mean free path λ, which isn't calculated. Correlations that make electrons heavier are left out."], "structure": {"cell": {"a": 12.322}, "sites": [["Sc", "24e", 0.2846, 0, 0], ["Rh", "4a", 0, 0, 0], ["Rh", "24d", 0, 0.25, 0.25], ["Ga", "32f", 0.1236, 0.1236, 0.1236], ["Ga", "32f", 0.3429, 0.3429, 0.3429]], "relaxed_in": "r²SCAN", "starting_structure": "a calculated one from the Materials Project"}, "values": {"plasma_frequency_eV": 1.76, "rms_fermi_velocity_1e5_m_per_s": 1.89, "resistivity_times_mean_free_path_1e-16_ohm_m2": 40.2}, "ground_state": {"method": "r²SCAN", "program": "dft", "energy_above_hull_meV_per_atom": 57, "magnetic_order": "none"}, "notes_on_the_results": {"notes": ["On their own k-mesh, these sums have 0.54 states per eV and atom at the Fermi level."]}, "run_times": {"this_property": ["r²SCAN single point with band energies, 9 runs (29 atoms, 5×5×5 k-mesh): from 14 s (bands at 16 k-points) to 1.7 min (bands at 320 k-points) on 16 vCPUs (AMD EPYC), summing to 8.9 min.", "BoltzTraP2, band interpolation and Boltzmann transport, 5 runs (29 atoms, 10 bands): from 3 s (16 irreducible k-points) to 7 s (286 irreducible k-points) on 4 vCPUs (AMD EPYC), summing to 19 s.", "Together these used 2.4 vCPU-hours."]}}